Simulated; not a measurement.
{"formula": "InAlTe3", "space_group": "Cc", "property": "band gap under pressure", "method": {"name": "r²SCAN+rVV10, from cells of slightly less and more volume with the shape and atoms relaxed, at 0 K", "program": "dft", "known_error": "In our tests of r²SCAN on nine mostly stiff crystals without moments, the gap's dE/d ln V was on average 1.0 eV from the measured one and its dE/dP 7 meV per GPa, though a soft crystal's error per GPa can be many times that."}, "notes": ["The slopes leave out spin–orbit coupling, which can change them.", "The remaining notes are on the crystal's structure and ground state.", "The gap in r²SCAN+rVV10 is typically 20 to 30% too narrow, by our tests.", "With spin–orbit coupling a gap in r²SCAN+rVV10 is usually too narrow, so it needn't be nearer the real one than the gap without."], "caution": "Some of these results are doubtful; see the notes after them.", "structure": {"cell": {"a": 7.405, "b": 13.027, "c": 7.349, "beta": 106.73}, "sites": [["In", "4a", 0, 0.2481, 0], ["Al", "4a", 0.0296, 0.4167, 0.5079], ["Te", "4a", 0.3629, 0.0712, 0.6335], ["Te", "4a", 0.3873, 0.4259, 0.6466], ["Te", "4a", 0.4001, 0.2603, 0.0996]], "relaxed_in": "r²SCAN+rVV10", "starting_structure": "a calculated one, made by putting other elements into a structure from the Materials Project or the Crystallography Open Database and relaxing it with the learned potential PET-OMat"}, "values": {"gap_slope_with_pressure_meV_per_GPa": 16.4, "gap_slope_with_log_volume_eV": -0.43, "least_direct_gap_slope_with_log_volume_eV": -2.01, "hydrostatic_bulk_modulus_GPa": 25.9}, "ground_state": {"method": "r²SCAN+rVV10", "program": "dft", "energy_above_hull_meV_per_atom": 0, "band_gap_eV": 1.21, "band_gap_with_spin_orbit_eV": 1.07, "magnetic_order": "none"}, "notes_on_the_results": {"notes": ["With 2% less and more volume (steps of 0.02 in ln V), and the shape and atoms relaxed, the pressure changes by +0.55 and −0.49 GPa, which is a bulk modulus of 25.9 GPa. Each 1% of volume changes a by 0.29%, b by 0.43% and c by 0.23%, and the angles too.", "The r²SCAN+rVV10 gap changes by +9 meV when squeezed and by −8 meV when stretched, so dE/d ln V is −0.43 eV and dE/dP is 16.4 meV per GPa.", "The least direct gap changes by +42 meV when squeezed and by −39 meV when stretched, so its dE/d ln V is −2.01 eV and its dE/dP is 77.5 meV per GPa.", "A slope of under 1 eV in the volume is within the method's error, so even its sign is unsure."]}, "run_times": {"this_property": ["r²SCAN+rVV10 relaxation in a fixed cell, 7 runs (10 atoms, 5×5×5 k-mesh): from 14 s (1 step) to 51 s (5 steps) on 16 vCPUs, summing to 4.0 min.", "r²SCAN+rVV10 single point with band energies, 2 runs (10 atoms, bands at 26 k-points): 20 s (3×3×3 k-mesh) and 21 s (30 k-points) on 4 vCPUs (AMD EPYC).", "r²SCAN+rVV10 single point with band energies (10 atoms, 3×3×3 k-mesh, bands at 45 k-points): 13 s on 16 vCPUs (AMD EPYC).", "Together these used 70 vCPU-minutes."]}}